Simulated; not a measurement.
{"formula": "Ba3YFe2O9", "space_group": "P-3m1", "property": "Bader charges", "method": {"name": "r²SCAN+U (U = 2.5 eV on Fe), with Bader's analysis of the density", "program": "our DFT code", "known_error": "In our tests on over 100 crystals, our DFT code's and VASP's mean charges of an element differed by 0.01 e in the median, and by about 0.3 e at most, in perchlorates, where our DFT code's match a calculation with all the electrons."}, "notes": ["Sites are numbered by element in the order of the structure's list, and are given only where an element's atoms differ by 0.05 e or more.", "A Bader charge is not an oxidation state: in a salt it's usually smaller, and in an alloy it also counts how the atoms share the space.", "Our own script averages the atoms' charges, and gives any maximum of the density on a bond between two like atoms of a non-metal or metalloid to those atoms.", "Electrons between the atoms, as in an electride, count as an atom's unless the density has a maximum there.", "The remaining notes are on the crystal's structure and ground state.", "r²SCAN+U can choose the wrong magnetic order, or give one to a crystal that really has none."], "caution": "The crystal's structure or ground state is in some doubt; see the notes after the results.", "structure": {"cell": {"a": 5.745, "c": 7.072}, "sites": [["Ba", "1a", 0, 0, 0], ["Ba", "2d", "1/3", "2/3", 0.3193], ["Y", "1b", 0, 0, 0.5], ["Fe", "2d", "1/3", "2/3", 0.836], ["O", "3e", 0.5, 0, 0], ["O", "6i", 0.1782, 0.8218, 0.6855]], "relaxed_in": "r²SCAN+U (U = 2.5 eV on Fe)", "starting_structure": "a calculated one from the Alexandria database"}, "values": {"mean_charges_e": {"Ba": 1.58, "Y": 2.17, "Fe": 1.95, "O": -1.2}, "charges_of_unlike_sites_e": {"O1": -1.17, "O2": -1.22}, "mean_basin_volumes_Å3": {"Ba": 21.2, "Y": 11.6, "Fe": 6.9, "O": 12.6}}, "ground_state": {"method": "r²SCAN+U", "program": "our DFT code", "energy_above_hull_meV_per_atom": 50, "magnetic_order": "ferromagnetic"}, "notes_on_the_results": {"notes": ["The remaining notes are on the crystal's structure and ground state.", "Another structure of this formula, one built by analogy with a form of Ba₃YRu₂O₉, in space group Cmc2_1, lies 48 meV per atom below the crystal.", "The Fe ions lie on a symmetry axis and, by a rough count from the net moment, may have their d level partly filled, and no run started from a Jahn–Teller distortion that alternates from ion to ion. So r²SCAN+U could have missed a gap that needs such a distortion, or an order of the orbitals or charges.", "The crystal comes out as a metal with its U, which suits insulators: a U favours moments, and an order of charges or orbitals that would open a gap can be missed."]}, "run_times": {"this_property": ["Our DFT code, r²SCAN+U single point with Bader charges (15 atoms, 576 k-points, spin-polarised): 35 s on 16 vCPUs (Intel Xeon)."]}}